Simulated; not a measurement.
{"formula": "Sr4In2N", "space_group": "I4_1/amd", "property": "vacancy", "of": {"defect": "Sr vacancy", "site": ["Sr", "8e", 0, 0.25, 0.1253], "charge": 0}, "method": {"name": "r²SCAN supercell, relaxed in a fixed cell", "program": "dft", "known_error": "In 25 pure metals the vacancy's energy was 0.3 eV from the measured one on average and up to 1.1 eV off; no alloy or metallic compound was checked, and of magnetic compounds only two oxides, whose O vacancies were 0.3 and 0.9 eV too high."}, "notes": ["It is in a supercell of 56 atoms that repeats every 10.5 Å.", "Its cell was run without spin, so no moment was looked for.", "In the compound the chemical potential of Sr is at most its element's, and wherever it is lower, the vacancy costs less by as much.", "An element's sites are numbered in the order in which the structure lists them."], "structure": {"origin_choice": 2, "cell": {"a": 5.237, "c": 30.694}, "sites": [["Sr", "8e", 0, 0.25, 0.1253], ["Sr", "8e", 0, 0.25, 0.793], ["In", "8e", 0, 0.25, 0.2835], ["N", "4a", 0, 0.75, 0.125]], "relaxed_in": "r²SCAN", "starting_structure": "a calculated one from the Materials Project"}, "values": {"formation_energy_with_its_atom_put_in_its_element_eV": 1.86, "the_same_with_no_atom_moved_eV": 3.19, "element_as": "fcc Sr (space group Fm-3m, ferromagnetic in r²SCAN, unlike the real metal; the moments lower that metal by about 8 meV per Sr atom)", "change_of_net_moment_muB": null}, "ground_state": {"method": "r²SCAN", "program": "dft", "energy_above_hull_meV_per_atom": 0, "magnetic_order": "none"}, "notes_on_the_results": {"notes": ["Of the sites that DFT relaxed, the cheapest is Sr1.", "Relaxing moves the nearest atoms: 2 N by 0.11 Å outwards.", "A learned potential (PET-OMat) gave DFT its first guesses, and found no other low minimum by pushing the atoms around this vacancy. From the undistorted crystal, DFT reached the same energy. Also relaxed: Sr2, 0.15 eV higher (its largest move is Sr's 0.34 Å)."]}, "run_times": {"this_property": ["The learned potential PET-OMat, relaxations of a supercell with a vacancy (55 atoms, 2 defect positions): 38 s on 16 vCPUs (AMD EPYC).", "r²SCAN relaxation in a fixed cell, 5 runs (12 k-points): from 60 s (55 atoms, 4 steps) to 75 s (55 atoms, 6 steps) on 16 vCPUs (AMD EPYC), summing to 5.6 min.", "r²SCAN single point, 5 runs: from 29 s (14 atoms, 360 k-points) to 3.7 min (55 atoms, 90 k-points) on 16 vCPUs (AMD EPYC), summing to 8.9 min.", "r²SCAN single point (14 atoms, 48 k-points): 19 s on 4 vCPUs (AMD EPYC).", "Together these used 4.0 vCPU-hours.", "Its runs, timed or not, include those on the perfect crystal, but not any shared ones behind its element's energy."]}}